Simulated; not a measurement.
{"subject": "Segregation of F to the coincidence interface of Cu(111) with Ta-terminated trigonal Ta2N(0001)", "series": ["Guests at the coincidence interface of Cu(111) with Ta-terminated trigonal Ta2N(0001), in which the guest changes", "F at the interfaces of Cu (fcc), in which the other material or the faces that meet changes"], "method": "Plane-wave PAW r²SCAN, at a cutoff of 570 eV, with no spin–orbit coupling, zero-point energy or entropy. The periodic cell has 145 sites and one guest for every 0.72 nm² of the interface, 9.1 Å from its images. Its size is fixed, and its second interface, whose atoms are held, is 14.7 Å away across the Cu. The learned potential PET-MAD proposed forms at the interface from 68 starts. r²SCAN relaxed 6 of those forms, mostly the likeliest to be lowest. The perfect crystal, in a cell of 108 sites, was searched likewise. The starts had the guest both on sites and in holes, and an atom that it replaces goes to the perfect crystal. A guest beside a vacancy wasn't tried, and a large one may lie lower there. Nor was it tried on the sites of the Ta2N or inside that, where it may lie lower. Relaxations ran to 0.015 eV/Å, looser than the program's default, on 6 k-points with a Gaussian smearing of 0.25 eV. Each energy is a single point on 34 k-points, at a smearing of 0.15 eV, with a search for lower electronic states, extrapolated to no smearing. In those the program solves a few k-points and interpolates to the rest, which isn't its default, and the search's trials take a coarser mesh. The other cells' meshes are about as dense. The other methods are such single points on r²SCAN's lowest structures, scaled to their own volume of Cu: PBEsol (510 eV, lengths × 0.9964) and RPBE (510 eV, lengths × 1.0269). Neighbours are an element's atoms up to 1.25 times as far as its nearest. A segregation energy is a form's energy less that of the guest's lowest form in the perfect crystal, so a negative one means that the interface binds it. Whether the guest would dissolve or precipitate isn't tested.", "known_errors": "In our tests on 6 cases at interfaces, twice the area moved the lowest segregation energy by 0.04 eV on average (8% of the mean size, and at most 0.11 eV), and the change in the work of separation by 0.07 eV on average (8% of the mean size, and at most 0.18 eV). Harder searches on other potentials found a form over 0.05 eV lower, in the bulk or at the interface, in none of 20 random cases, and on the faces in 4 of 20. None of those tests had a compound wire or SiO2. ", "lab_check": "Too few measurements could be compared to pass or fail our segregation energies at interfaces. Against the only one, a loosely measured enthalpy at Al's interface with Al₂O₃, r²SCAN bound the guest too weakly, by 57% of the measured size.", "clean_interface": {"method": "r²SCAN", "surface_cells_of_wire_and_partner": [13, 9], "angle_between_their_shortest_lattice_vectors_deg": 13.9, "wire_strain_percent": 0, "partner_principal_strains_percent": [-1.2, -1.2], "wire_thickness_A": 14.7, "partner_thickness_A": 9.8, "wire_atoms_in_a_full_layer": 13, "wire_atoms_added_at_the_interface": 0, "wires_outer_layers": [{"atoms": 13, "spacing_from_the_partners_first_layer_A": 2.23}], "pairs_across_the_interface": {"Cu-N": {"shortest_A": 3.5}, "Cu-Ta": {"shortest_A": 2.48, "within_3.62_A": {"pairs_per_nm2": 51.4, "mean_A": 2.85}}}, "work_of_separation_J_m2": 3.96, "work_of_parting_one_layer_within_the_wire_J_m2": 2.92, "found_by": "learned potentials' searches over translations and the number of the wire's atoms, with the lowest forms relaxed in r²SCAN. The orientation and termination were chosen, and the interface was kept sharp."}, "in_the_perfect_crystal": [{"form": "in place of Cu", "r²SCAN": {"site_without_the_guest": {"neighbours": "12 Cu at a mean 2.53 Å", "Voronoi_volume_A3": 11.4}, "guest_off_that_site_A": 0.41, "guest_to_neighbours_A": {"Cu": [2.27, 2.3, 2.31, 2.34, 2.56, 2.56, 2.62, 2.62, 2.81, 2.83, 2.84]}, "guest_Voronoi_volume_A3": 11.7, "largest_move_of_the_host_A": 0.05, "guest_Bader_charge_e": -0.75, "guest_Hirshfeld_moment_muB": 0.0}, "PBEsol": {"guest_Hirshfeld_moment_muB": 0.0}, "RPBE": {"guest_Hirshfeld_moment_muB": 0.0}}, {"form": "interstitial", "r²SCAN": {"nearest_site_of_the_clean_cell_A": 1.54, "guest_to_neighbours_A": {"Cu": [1.92, 1.92, 1.93, 1.93]}, "guest_Voronoi_volume_A3": 9.8, "largest_move_of_the_host_A": 0.38, "guest_Bader_charge_e": -0.76, "guest_Hirshfeld_moment_muB": 0.0, "above_the_lowest_eV": 0.9}}], "at_the_interface": [{"form": "in place of Cu, 1.5 Å from the plane (the tightest site)", "such_places_per_nm2": 1.39, "r²SCAN": {"site_without_the_guest": {"neighbours": "9 Cu at a mean 2.44 Å and 1 Ta at a mean 2.48 Å", "Voronoi_volume_A3": 11.2}, "guest_off_that_site_A": 0.33, "guest_to_neighbours_A": {"Ta": [2.02], "Cu": [2.48, 2.49, 2.49, 2.51, 2.51, 2.51, 2.59, 2.59, 2.59]}, "guest_Voronoi_volume_A3": 11.3, "largest_move_of_the_host_A": 0.13, "guest_Bader_charge_e": -0.8, "guest_Hirshfeld_moment_muB": 0.0, "segregation_energy_eV": -1.18}, "PBEsol": {"guest_Hirshfeld_moment_muB": 0.0}, "RPBE": {"guest_Hirshfeld_moment_muB": 0.0}}, {"form": "interstitial, 0.4 Å from the plane, towards the Ta2N", "such_places_per_nm2": 4.17, "r²SCAN": {"nearest_site_of_the_clean_cell_A": 1.75, "guest_to_neighbours_A": {"Ta": [2.08, 2.09, 2.09], "Cu": [2.3, 2.47, 2.5], "N": [2.58, 2.59, 2.6]}, "guest_Voronoi_volume_A3": 10.8, "largest_move_of_the_host_A": 0.68, "guest_Bader_charge_e": -0.84, "guest_Hirshfeld_moment_muB": 0.0, "segregation_energy_eV": -0.99}}, {"form": "in place of Cu, 1.1 Å from the plane (the roomiest site)", "such_places_per_nm2": 4.17, "r²SCAN": {"site_without_the_guest": {"neighbours": "9 Cu at a mean 2.56 Å and 2 Ta at a mean 2.74 Å", "Voronoi_volume_A3": 12.6}, "guest_off_that_site_A": 1.06, "guest_to_neighbours_A": {"Ta": [2.02], "Cu": [2.45, 2.45, 2.46, 2.48, 2.52, 2.57, 2.59, 2.61, 2.73]}, "guest_Voronoi_volume_A3": 11.4, "largest_move_of_the_host_A": 0.99, "guest_Bader_charge_e": -0.79, "guest_Hirshfeld_moment_muB": 0.0, "segregation_energy_eV": -0.79}}, {"form": "in place of Cu, 1.1 Å from the plane", "such_places_per_nm2": 4.17, "r²SCAN": {"site_without_the_guest": {"neighbours": "9 Cu at a mean 2.57 Å and 2 Ta at a mean 2.71 Å", "Voronoi_volume_A3": 12.6}, "guest_off_that_site_A": 1.05, "guest_to_neighbours_A": {"Ta": [2.02], "Cu": [2.43, 2.45, 2.49, 2.5, 2.55, 2.55, 2.55, 2.63, 2.69]}, "guest_Voronoi_volume_A3": 11.4, "largest_move_of_the_host_A": 0.95, "guest_Bader_charge_e": -0.79, "guest_Hirshfeld_moment_muB": 0.0, "segregation_energy_eV": -0.78}}, {"form": "in place of Cu, on the plane", "such_places_per_nm2": 4.17, "r²SCAN": {"site_without_the_guest": {"neighbours": "8 Cu at a mean 2.52 Å and 3 Ta at a mean 2.79 Å", "Voronoi_volume_A3": 12.6}, "guest_off_that_site_A": 0.96, "guest_to_neighbours_A": {"Ta": [2.14, 2.15, 2.2], "Cu": [2.42, 2.68, 2.79, 2.84, 3.0], "N": [2.55]}, "guest_Voronoi_volume_A3": 12.7, "largest_move_of_the_host_A": 0.14, "guest_Bader_charge_e": -0.8, "guest_Hirshfeld_moment_muB": 0.0, "segregation_energy_eV": -0.75}}, {"form": "in place of Cu, 0.2 Å from the plane", "such_places_per_nm2": 4.17, "r²SCAN": {"site_without_the_guest": {"neighbours": "8 Cu at a mean 2.52 Å and 3 Ta at a mean 2.82 Å", "Voronoi_volume_A3": 12.5}, "guest_off_that_site_A": 1.45, "guest_to_neighbours_A": {"Ta": [2.1, 2.14, 2.39], "Cu": [2.34, 2.49, 2.58, 2.91], "N": [2.58]}, "guest_Voronoi_volume_A3": 12.6, "largest_move_of_the_host_A": 1.17, "guest_Bader_charge_e": -0.81, "guest_Hirshfeld_moment_muB": 0.0, "segregation_energy_eV": -0.47}}], "lowest_form": {"segregation_energy_eV": {"r²SCAN": -1.18, "PBEsol": -1.14, "RPBE": -1.02}, "agreement": "The methods agree on the sign. In r²SCAN, PBEsol and RPBE the interface binds the guest. They span 0.16 eV, or 14% of the largest."}, "cohesion": {"method": "The cell is parted between its two materials by 13 Å of vacuum, with a dipole correction, and relaxed. The change in the work of separation is the guest's energy on the faces less that in its lowest form at the interface (Rice and Wang's measure), so a positive one strengthens it and a negative one embrittles it. This is ideal brittle parting, with no plasticity, and it matters only as far as the guest gathers there. r²SCAN relaxed 6 of the potential's forms on the faces. The two materials stay joined at the cell's second interface.", "lab_check": "This sort missed its lab check, of the sign of a guest's effect on adhesion. With the guest in the lowest form that counted on either face, r²SCAN (in some cases r²SCAN+rVV10) had the right sign in 12 of 13 cases where it lowers a measured adhesion, and in 6 of 11 where it raises one (3 of 11 before we found values on oxides' faces unsound, and stopped counting them). With the guest kept on the wire's face those were 9 of 13 and 9 of 11. Most of the measurements are loose, and a bare face can be far more reactive than a real one.", "doubts": ["Some of these results are doubtful; see the notes after them."], "with_the_guest_on_the_face_of_the_wire": {"form": "added, 1.4 Å beyond the outermost plane of the face of Cu", "r²SCAN": {"guest_to_neighbours_A": {"Cu": [2.05, 2.05, 2.06]}, "largest_move_of_the_host_A": 0.1, "guest_Bader_charge_e": -0.72, "guest_Hirshfeld_moment_muB": 0.0, "change_in_work_function_eV": 0.2, "segregation_energy_eV": -2.44}, "PBEsol": {"guest_Hirshfeld_moment_muB": 0.0}, "RPBE": {"guest_Hirshfeld_moment_muB": 0.0}, "change_in_work_of_separation_eV_per_guest": {"r²SCAN": -1.26, "PBEsol": -1.35, "RPBE": -1.21}, "at_this_coverage": {"r²SCAN": {"J_m2": -0.28, "percent_of_the_clean_work": -7.1}}, "agreement": "The methods agree on the sign. In r²SCAN, PBEsol and RPBE it lowers the work of this parting, which isn't the easiest. They span 0.14 eV, or 10% of the largest."}, "with_the_guest_on_the_face_of_the_other_material": {"form": "added, 1.4 Å beyond the outermost plane of the face of Ta2N", "r²SCAN": {"guest_to_neighbours_A": {"Ta": [2.23, 2.23, 2.23], "N": [2.65]}, "largest_move_of_the_host_A": 0.05, "guest_Bader_charge_e": -0.78, "guest_Hirshfeld_moment_muB": 0.0, "change_in_work_function_eV": -0.14, "segregation_energy_eV": -3.98}, "PBEsol": {"guest_Hirshfeld_moment_muB": 0.0}, "RPBE": {"guest_Hirshfeld_moment_muB": 0.0}, "change_in_work_of_separation_eV_per_guest": {"r²SCAN": -2.81, "PBEsol": -2.97, "RPBE": -2.55}, "at_this_coverage": {"r²SCAN": {"J_m2": -0.63, "percent_of_the_clean_work": -15.8}}, "agreement": "The methods agree on the sign. In r²SCAN, PBEsol and RPBE it lowers the work of separation of the interface. They span 0.42 eV, or 14% of the largest."}, "notes_on_the_results": {"doubts": ["The clean Cu parts more easily within itself, so this isn't where the joint would break, and its own atoms may also gain by staying on the other face."]}}, "structure": {"about": "The lowest form at the interface, relaxed in r²SCAN, in Å, from the guest outwards. The interface is normal to z.", "cell": [[8.849, 2.19, 0.0], [-6.321, 6.569, 0.0], [0.0, 0.0, 24.458]], "atoms": "F 0.00 0.00 0.00; Ta 0.00 0.00 2.02; Cu -1.51 -1.98 0.01; Cu -0.96 2.30 0.01; Cu 2.47 -0.32 0.01; Cu -2.49 0.33 -0.01; Cu 1.53 1.99 -0.01; Cu 0.96 -2.33 -0.01; Cu -1.25 0.76 -2.13; Cu 1.29 0.70 -2.13; Cu -0.03 -1.47 -2.13; Cu 0.09 2.94 -2.06; Cu -2.60 -1.40 -2.07; Cu 2.51 -1.56 -2.06; Ta 2.15 -2.17 2.25; Ta 0.81 2.94 2.25; Ta -2.95 -0.77 2.25; Ta -0.83 -2.95 2.25; Ta 2.97 0.75 2.26; Ta -2.14 2.20 2.26; N -1.22 -1.19 3.50; N -0.42 1.66 3.50; N 1.65 -0.46 3.50; Cu -2.48 2.88 -2.02; Cu 3.74 0.70 -2.02; Cu -1.26 -3.59 -2.02; Cu 0.01 1.47 -4.14; Cu 2.56 2.92 -2.07; Cu -3.81 0.75 -2.07; Cu -1.27 -0.74 -4.14; Cu 1.28 -0.75 -4.14; Cu 1.25 -3.68 -2.07; Cu 3.84 -2.30 0.10; Cu -3.84 2.30 0.08; Cu -4.94 -0.01 0.07; Cu 4.95 0.01 0.10; N 0.86 -3.38 3.55; N -3.36 0.95 3.55; N 2.51 2.43 3.55; Cu -2.53 1.45 -4.15; Cu 2.54 1.46 -4.15; Cu 0.01 -2.94 -4.15; Ta 0.42 -1.69 4.81; Ta -1.68 0.49 4.81; Ta 1.26 1.22 4.81; Cu 5.06 -1.46 -2.01; Cu -1.25 3.65 -4.11; Cu -2.53 -2.92 -4.11; Cu 3.80 -0.74 -4.11; Cu 1.27 3.67 -4.13; Cu -3.81 -0.74 -4.13; Cu 2.55 -2.94 -4.13; Ta -5.06 1.46 2.30; Ta 5.06 -1.46 2.31; N 4.63 0.24 3.58; N 3.80 -2.68 3.58; Ta -2.52 -2.42 4.83; Ta 3.37 -0.97 4.83; Ta -0.84 3.40 4.83; Cu 0.01 0.00 -6.19; Cu -2.52 -0.01 -6.20; Cu 1.26 2.19 -6.20; Cu -1.26 2.19 -6.20; Cu -5.05 1.45 -4.14; Cu 1.28 -2.19 -6.20; Cu 2.54 -0.01 -6.20; Cu -1.26 -2.20 -6.20; Ta -3.79 2.68 4.83; Ta -4.63 -0.24 4.83; Cu -6.39 2.09 0.07; Cu 6.39 -2.10 0.10; Ta 0.01 -0.01 7.18; Cu -3.78 2.19 -6.20; Cu 3.80 -2.19 -6.21; Ta -2.10 2.18 7.19; Ta -2.94 -0.73 7.19; Ta 0.86 2.91 7.19; Ta -0.83 -2.93 7.19; Ta 2.96 0.73 7.19; Ta 2.11 -2.20 7.19; N 6.74 -1.94 3.58; Cu -5.05 -0.01 -6.20; Cu 5.06 -0.01 -6.21; Cu -1.24 0.72 -8.26; Cu 0.00 -1.45 -8.26; Cu 1.26 0.71 -8.26; Ta -6.74 1.95 4.83; N -0.41 1.70 8.46; N -1.26 -1.22 8.46; N 1.70 -0.50 8.46; Cu -2.52 -1.46 -8.29; Cu 0.01 2.92 -8.29; Cu 2.53 -1.46 -8.29; Ta 5.07 -1.47 7.17; Ta -5.05 1.45 7.21; Cu -3.77 0.72 -8.24; Cu 1.27 -3.64 -8.24; Cu 2.52 2.91 -8.24; Cu -6.32 2.19 -6.20; Cu -2.50 2.92 -8.27; Cu -1.27 -3.64 -8.27; Cu 6.32 -2.19 -6.21; Cu 3.79 0.71 -8.27; N -3.37 0.99 8.49; N 2.56 2.43 8.49; N 0.84 -3.43 8.49; N 4.64 0.24 8.45; N 3.80 -2.69 8.45; Cu 5.06 -1.46 -8.33; Ta -1.66 0.49 9.75; Ta 1.27 1.20 9.75; Ta 0.42 -1.70 9.75; Ta -0.84 3.41 9.75; Ta -2.52 -2.45 9.75; Ta 3.39 -0.98 9.75; Cu -1.25 -0.72 -10.37; Cu 0.02 1.45 -10.37; Cu 1.26 -0.74 -10.37; Cu -2.47 1.41 -10.28; Cu 0.03 -2.86 -10.29; Cu 2.47 1.44 -10.29; Ta -4.58 -0.28 9.80; Ta -3.78 2.73 9.80; N 6.76 -1.95 8.45; Cu -3.85 -0.74 -10.33; Cu 1.29 3.71 -10.33; Cu 2.58 -2.97 -10.33; Cu -1.20 3.63 -10.41; Cu -2.53 -2.87 -10.41; Cu 3.76 -0.77 -10.41; Cu -5.05 1.46 -10.21; Cu 0.01 -0.01 11.93; Ta -6.78 1.91 9.80; Cu -1.29 2.03 11.97; Cu -1.11 -2.15 11.97; Cu 2.43 0.10 11.97; Cu -2.65 -0.21 12.02; Cu 1.16 2.40 12.02; Cu 1.52 -2.21 12.02; Cu 3.92 -2.36 11.93; Cu 4.87 -0.02 11.93; Cu -3.73 1.95 12.18; Cu -5.28 0.07 12.18; Cu 6.42 -2.01 11.93; Cu -6.13 2.35 12.18"}, "run_times": ["relaxations with the learned potential PET-MAD, which propose the guest's sites, 4 runs (108 to 145 atoms): 140 to 349 s each on 16 vCPUs (AMD EPYC, Intel Xeon).", "r²SCAN relaxation, 5 runs (108 to 109 atoms): 110 to 409 s each on 8 vCPUs (AMD EPYC).", "r²SCAN single point, with a search for lower electronic states, in the DFT code, 12 runs (108 to 146 atoms): 37 to 247 s each on one H100.", "r²SCAN single point, with a search for lower electronic states, in the DFT code (109 atoms): 39 s on one H200.", "PBEsol stresses of the perfect crystal, for its lattice, in the DFT code (1 atoms): 4 s on 16 vCPUs (AMD EPYC).", "PBEsol single point, with a search for lower electronic states, in the DFT code, 8 runs (108 to 146 atoms): 25 to 58 s each on one H100.", "RPBE stresses of the perfect crystal, for its lattice, in the DFT code (1 atoms): 5 s on 16 vCPUs (AMD EPYC).", "RPBE single point, with a search for lower electronic states, in the DFT code, 8 runs (108 to 146 atoms): 25 to 77 s each on one H100.", "r²SCAN relaxation, 11 runs (145 to 146 atoms): 326 to 2,142 s each on 16 vCPUs (AMD EPYC, Intel Xeon).", "r²SCAN single point, with a search for lower electronic states, in the DFT code (145 atoms): 1,570 s on 16 vCPUs (Intel Xeon).", "r²SCAN relaxation, 9 runs (145 to 146 atoms): 16 to 38 s each on one H100.", "PBEsol single point, with a search for lower electronic states, in the DFT code, in which at least one calculation stopped for want of memory, 3 runs: 248 to 679 s each on 16 vCPUs (Intel Xeon).", "RPBE single point, with a search for lower electronic states, in the DFT code, in which at least one calculation stopped for want of memory, 3 runs: 194 to 797 s each on 16 vCPUs (AMD EPYC, Intel Xeon)."]}